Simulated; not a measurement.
{"formula": "TlAsS2", "space_group": "P2_1/c", "property": "relaxed structure and ground state", "method": {"name": "optB86b-vdW", "program": "VASP 6.6.1", "in_general": "The crystal is relaxed with density functional theory in VASP, a plane-wave PAW code, using optB86b-vdW, a nonlocal van der Waals functional, with spin. DFT starts from a learned potential's guess (PET-MAD or PET-OMat) where that lies near the starting structure, and from the starting structure too where the guess goes far. A few collinear magnetic orders are tried wherever a moment survives, and the relaxation keeps the starting symmetry unless such an order lowers it. All this is at 0 K, for perfectly ordered crystals, without zero-point energy, spin–orbit coupling or a Hubbard U. VASP gives the energies, forces and stresses, and our own optimiser moves the atoms and the cell, with the stress corrected for the finite cutoff.", "caveats": ["Spin–orbit coupling, which is left out, may narrow this gap. In our tests on 202 insulators with thallium, pooled over methods from PBE and r²SCAN to hybrids and G₀W₀, it took 0.15 eV off the gap in the median, and up to 1.0."]}, "values": {"volume_Å3_per_atom": 25.86, "density_g_per_cm3": 5.51, "formation_energy_eV_per_atom": -0.295, "band_gap_eV": 1.47, "least_direct_gap_eV": 1.56, "magnetic_order": "none"}, "structure": {"cell": {"a": 6.1, "b": 11.386, "c": 12.312, "beta": 104.64}, "sites": [["Tl", "4e", 0.1643, 0.1841, 0.0571], ["Tl", "4e", 0.2717, 0.5609, 0.9006], ["As", "4e", 0.2269, 0.6661, 0.1922], ["As", "4e", 0.4549, 0.0887, 0.8621], ["S", "4e", 0.1906, 0.5621, 0.6504], ["S", "4e", 0.2636, 0.0406, 0.6773], ["S", "4e", 0.2842, 0.6804, 0.3758], ["S", "4e", 0.4122, 0.2083, 0.3326]], "relaxed_in": "optB86b-vdW", "starting_structure": "a measured one from the Crystallography Open Database", "before_relaxation": {"space_group": "P2_1/c", "cell": {"a": 6.114, "b": 11.313, "c": 12.296, "beta": 104.21}, "sites": [["Tl", "4e", 0.1628, 0.1879, 0.0523], ["Tl", "4e", 0.2644, 0.5557, 0.8989], ["As", "4e", 0.227, 0.6649, 0.1948], ["As", "4e", 0.466, 0.0863, 0.8647], ["S", "4e", 0.188, 0.557, 0.651], ["S", "4e", 0.271, 0.039, 0.683], ["S", "4e", 0.285, 0.689, 0.378], ["S", "4e", 0.425, 0.212, 0.333]]}}, "measured": ["Measured at an unlisted temperature: a = 6.114 Å, b = 11.313 Å, c = 12.296 Å and β = 104.21° (Balić-Žunić et al., Neues Jahrbuch für Mineralogie, Abhandlungen 168, 213, 1995; COD 9011731). The relaxed volume is 0.3% larger. In the measured cell, the relaxed fractional coordinates put every atom within 0.11 Å of its measured place."], "notes_on_the_results": {"notes": ["Relaxed TlAsS₂: space group P2_1/c, 32 atoms in the primitive cell, 25.86 Å³ per atom, 5.51 g/cm³", "Neighbours: Tl1 has 6 S at 3.02 to 3.45 Å and 1 As at 3.50 Å [1 more S at 3.68 Å]. Tl2 has 5 S at 2.97 to 3.35 Å and 1 Tl at 3.50 Å [1 more S at 3.61 Å]. As1 has 3 S (1 at 2.20, 1 at 2.35 and 1 at 2.38 Å) [AsS₃ trigonal pyramid]. As2 has 3 S (1 at 2.23 and 2 at 2.34 Å) and 1 Tl at 3.50 Å. S1 and S3 have 1 As at 2.20 to 2.23 Å and 3 Tl at 2.97 to 3.26 Å. S2 has 2 As at 2.34 and 2.38 Å (101° apart) and 3 Tl (1 at 3.17, 1 at 3.22 and 1 at 3.45 Å). S4 has 2 As at 2.34 and 2.35 Å (99° apart) and 2 Tl at 3.35 and 3.36 Å.", "DFT ends in this structure both from the starting structure and from a learned potential's guess.", "Formation energy: −0.295 eV per atom, from hcp Tl (space group P6_3/mmc), grey As (space group R-3m) and orthorhombic S₈ (space group Fddd).", "Magnetism: no moments survive from a start with parallel spins.", "Band gap (optB86b-vdW): 1.47 eV, indirect, from a point near k = (0.44, 0, −0.26) to Γ. The least direct gap is 1.56 eV, at the zone-boundary point k = (0.5, 0, 0). Spin–orbit coupling, which is left out, may narrow this gap. In our tests on 202 insulators with thallium, pooled over methods from PBE and r²SCAN to hybrids and G₀W₀, it took 0.15 eV off the gap in the median, and up to 1.0. Here k is in the reciprocal axes of the conventional cell."]}, "run_times": {"this_calculation": ["The learned potential PET-MAD, first guess at the structure, which DFT may not use (32 atoms): 12 s on 4 vCPUs (Intel Xeon).", "VASP, optB86b-vdW single point, 2 runs (32 atoms, 6 k-points, spin-polarised, light settings): 4.4 to 7.2 min each on 32 vCPUs.", "The learned potential PET-OMat, finite-difference Hessian to precondition DFT's relaxation, 3 runs (32 atoms): 12 to 16 s each on 4 vCPUs (Intel Xeon), summing to 41 s.", "VASP, optB86b-vdW relaxation, 3 runs (32 atoms): from 8.9 min (6 k-points, 5 steps) to 11 min (24 k-points, 3 steps) on 32 vCPUs (AMD EPYC), summing to 30 min.", "VASP, optB86b-vdW single point with band energies (32 atoms, 12 k-points, bands at 120 k-points): 22 min on 32 vCPUs (Intel Xeon).", "Together these used 34 vCPU-hours."]}}